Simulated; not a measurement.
{"formula": "KLi2CeSb2", "space_group": "P-3m1", "property": "Mössbauer parameters", "of": {"nucleus": "121Sb"}, "method": {"name": "r²SCAN+rVV10", "program": "dft", "known_error": "In our tests its isomer shifts missed 16 measured ones by 0.5 mm/s on average, and its quadrupole couplings missed 83 measured ones of various elements, three of them Sb's, by 10% in the median."}, "notes": ["The parameters are for atoms at rest. Velocities are for the γ ray of 37.13 keV. The coupling is eQVzz, for the ground level's tabulated quadrupole moment Q of −543 mb (Stone, IAEA, INDC(NDS)-0833, 2021).", "The hyperfine field rests on the calculated magnetic order, leaves out its orbital and dipolar parts, and isn't given as a value. At Sb in Pd₂MnSb it was 15% too large (Phys. Rev. C 13, OSTI 7362589).", "The isomer shift is against InSb, from the density at the nucleus by a straight line that is fitted to the measured shifts of 16 sites. In our tests that line put InSb itself at +0.47 mm/s, and not at zero. How well it ranks similar crystals hasn't been tested.", "Spin–orbit coupling is left out, which can move the gradients at and beside Ce and Sb. In our tests it moved some heavy elements' by next to nothing, and Bi's in Bi₂Se₃ by over half.", "The gradients are those of the magnetic state, whose order, uneven filling of the orbitals or slight distortion can give a site a gradient or an asymmetry that the structure's symmetry forbids.", "The remaining notes are on the crystal's structure and ground state.", "r²SCAN leaves the 4f electron of trivalent Ce at the Fermi level, which can make an insulator a metal. A partly filled 4f shell has several states in r²SCAN, and a calculation can end in one that is up to 0.1 eV per atom above the lowest.", "In our tests on intermetallic compounds and pnictides of trivalent Ce, HSE06 narrowed the gap in over a third, and widened it in most others. So the gap in r²SCAN+rVV10 can be too wide as well as too narrow.", "r²SCAN+rVV10 can choose the wrong magnetic order, or give one to a crystal that really has none."], "values": {"sites": {"Sb": {"isomer_shift_mm_per_s": 1.5, "quadrupole_coupling_mm_per_s": -1.53, "Vzz_1e21_V_per_m2": 3.49, "asymmetry": 0.01, "Vzz_axis": "along c", "contact_hyperfine_field_T": null}}}, "structure": {"cell": {"a": 4.736, "c": 8.761}, "sites": [["K", "1a", 0, 0, 0], ["Li", "2d", "1/3", "2/3", 0.2589], ["Ce", "1b", 0, 0, 0.5], ["Sb", "2d", "1/3", "2/3", 0.711]], "relaxed_in": "r²SCAN+rVV10", "starting_structure": "a calculated one, made by putting other elements into a structure from the Materials Project or the Crystallography Open Database and relaxing it with the learned potential PET-OMat"}, "ground_state": {"method": "r²SCAN+rVV10", "program": "dft", "energy_above_hull_meV_per_atom": 0, "magnetic_order": "antiferromagnetic"}, "notes_on_the_results": {"notes": ["At Sb the calculation gives a contact hyperfine field of size 0.9 T.", "By Löwdin's projections, Sb's valence shell holds 1.61 s and 4.42 p electrons, of which the p orbital along the axis of Vzz holds 1.48 electrons, and the two across it 1.47 each on average. These counts move charge from anions to cations, so they compare only between sites with like neighbours, and to about 0.03 electron. In our tests an imbalance of under 0.2 electron followed the gradient poorly. In a few test crystals an s electron was worth about −19 mm/s of shift, and a p electron +1."]}, "run_times": {"this_property": ["r²SCAN+rVV10 single point with electric field gradients (12 atoms, 144 k-points, spin-polarised): 62 s on 16 vCPUs (Intel Xeon).", "r²SCAN+rVV10 single point (12 atoms, 144 k-points, spin-polarised): 51 s on 16 vCPUs (Intel Xeon).", "Together these used 30 vCPU-minutes."]}}